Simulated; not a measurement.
{"formula": "Sm2Mn3Sb4S12", "space_group": "P-1", "property": "relaxed structure and ground state", "method": {"name": "RPBE", "program": "our DFT code", "in_general": "The crystal is relaxed with density functional theory in our DFT code, a plane-wave PAW code, using RPBE, a GGA functional, with spin. DFT starts from a learned potential's guess (PET-MAD or PET-OMat) where that lies near the starting structure, and from the starting structure too where the guess goes far. A few collinear magnetic orders are tried wherever a moment survives, and the relaxation keeps the starting symmetry unless such an order lowers it. All this is at 0 K, for perfectly ordered crystals, without zero-point energy, spin–orbit coupling, a Hubbard U or long-range dispersion forces.", "caveats": ["Sm's empty 4f level may really lie below the conduction band, and narrow the gap.", "Holding 4f in the core can leave false steps in formation energy against La and Lu, which keep it in the valence. We haven't measured them in RPBE. A frozen 4f shell overstates the lanthanides' contraction. In our r²SCAN tests against measured cells, insulators' volumes were typically 2% too large with Pr or Nd and 1 to 2% too small with Dy to Tm, against 0.5% too large with Y, La or Lu.", "Our PAW files hold the 4f electrons of Sm in the core, as those of a trivalent ion, so its 4f moments and levels are left out unless a method treats that shell by name."]}, "notes": ["Sm is calculated as trivalent, with its 4f electrons held in the core, so their moment and levels are left out. Its PAW file is pslibrary's, regenerated by Quantum ESPRESSO 7.5's atomic code with an added f projector that was set by agreement with VASP.", "Holding 4f in the core can leave false steps in formation energy against La and Lu, which keep it in the valence. We haven't measured them in RPBE. A frozen 4f shell overstates the lanthanides' contraction. In our r²SCAN tests against measured cells, insulators' volumes were typically 2% too large with Pr or Nd and 1 to 2% too small with Dy to Tm, against 0.5% too large with Y, La or Lu. Sm's empty 4f level may really lie below the conduction band, and narrow the gap."], "structure": {"cell": {"a": 3.953, "b": 10.405, "c": 12.339, "alpha": 93.91, "beta": 97.79, "gamma": 100.02}, "sites": [["Sm", "2i", 0.1326, 0.3483, 0.864], ["Mn", "1a", 0, 0, 0], ["Mn", "2i", 0.2621, 0.0059, 0.387], ["Sb", "2i", 0.2907, 0.7354, 0.8243], ["Sb", "2i", 0.46, 0.6635, 0.4386], ["S", "2i", 0.1107, 0.4743, 0.6558], ["S", "2i", 0.1405, 0.0882, 0.197], ["S", "2i", 0.1692, 0.8653, 0.5375], ["S", "2i", 0.2614, 0.4423, 0.1001], ["S", "2i", 0.4093, 0.82, 0.0246], ["S", "2i", 0.4785, 0.7977, 0.2802]], "relaxed_in": "RPBE", "starting_structure": "a measured one from the Crystallography Open Database", "before_relaxation": {"space_group": "C2/m", "cell": {"a": 19.878, "b": 3.903, "c": 14.875, "beta": 126.63}, "sites": [["Sm", "4i", 0.24, 0, 0.1333], ["Mn", "2a", 0, 0, 0], ["Mn", "4i", 0.1987, 0, 0.3779], ["Sb", "4i", 0.1056, 0, 0.551], ["Sb", "4i", 0.4627, 0, 0.1893], ["S", "4i", 0.0561, 0, 0.1966], ["S", "4i", 0.1702, 0, 0.8946], ["S", "4i", 0.2549, 0, 0.7081], ["S", "4i", 0.348, 0, 0.5503], ["S", "4i", 0.3959, 0, 0.9754], ["S", "4i", 0.4107, 0, 0.346]]}}, "values": {"volume_Å3_per_atom": 23.47, "density_g_per_cm3": 4.5, "formation_energy_eV_per_atom": -0.742, "band_gap_eV": 1.1, "least_direct_gap_eV": 1.28, "magnetic_order_without_4f_moments": "antiferromagnetic", "net_spin_moment_without_4f_moments_μB_per_formula_unit": 0.0, "largest_atomic_spin_moment_without_4f_moments_μB": 4.2}, "measured": ["The calculation began from the structure of COD 4316011 (Zhao et al., Inorganic Chemistry, 2010, doi:10.1021/ic9025206)."], "notes_on_the_results": {"notes": ["Relaxed Sm₂Mn₃Sb₄S₁₂: space group P-1, 21 atoms in the primitive cell, 23.47 Å³ per atom, 4.50 g/cm³", "The crystal began in space group C2/m with 21 atoms in the primitive cell, and lost some of that symmetry.", "Neighbours: Sm has 8 S at 2.91 to 3.06 Å. Mn1 has 6 S (2 at 2.49, 2 at 2.69 and 2 at 2.79 Å) [MnS₆ octahedron, uneven bonds, angles 84 to 96°]. Mn2 has 5 S at 2.44 to 2.78 Å [MnS₅ square pyramid]. Sb1 has 6 S at 2.52 to 3.22 Å. Sb2 has 5 S (4 at 2.48 to 2.84 and 1 at 3.23 Å) [1 more S at 3.71 Å]. S1 has 3 Sb (1 at 2.54, 1 at 2.73 and 1 at 3.22 Å) and 1 Sm at 2.96 Å. S2 has 2 Mn at 2.49 and 2.56 Å and 2 Sb at 2.70 and 2.72 Å. S3 has 3 Mn (1 at 2.44, 1 at 2.47 and 1 at 2.57 Å) and 2 Sb at 2.84 and 3.23 Å. S4 has 2 Sb at 2.89 and 2.90 Å and 3 Sm (1 at 2.91, 1 at 2.93 and 1 at 2.96 Å). S5 has 1 Sb at 2.52 Å, 2 Mn at 2.69 and 2.79 Å and 2 Sm at 3.00 and 3.06 Å. S6 has 1 Sb at 2.48 Å, 1 Mn at 2.78 Å and 2 Sm at 2.91 and 3.00 Å. The shortest Mn–Mn distance is 3.17 Å, Mn–Sb 3.82 Å, Sb–Sb 3.86 Å and Sm–Sm 3.95 Å.", "Formation energy: −0.742 eV per atom, from rhombohedral Sm (space group R-3m), α-Mn (space group I-43m, taken as ferrimagnetic, unlike the real metal), rhombohedral Sb (space group R-3m) and orthorhombic S₈ (space group Fddd).", "Magnetism: antiferromagnetic, with no net moment. Spins are opposed in all of the Mn2–Mn2 pairs at 3.17 Å and in none at 3.69 Å. The spins form alternating (102) layers, 3.1 Å apart. The moments within atomic spheres, whose radii are about 0.4 of each atom's shortest bond and so grow with it, are Mn1 ±4.20, Mn2 ±4.07 μB. Sm's 4f moment is left out, since its 4f electrons are held in the core.", "This is the lowest state found from 18 collinear starts. On one structure from earlier in the search, far from the final one, rougher runs with fewer k-points give the states these energies in meV per Mn, by the share of pairs that are opposed: this order (half of Mn2–Mn2 at 3.41 Å, all of Mn1–Mn2 at 4.73 Å and all of Mn2–Mn2 at 10.24 Å), −71; half of Mn2–Mn2 at 3.41 Å, all of Mn1–Mn2 at 4.73 Å and none of Mn2–Mn2 at 10.24 Å, −71; half of Mn2–Mn2 at 3.41 Å, none of Mn1–Mn2 at 4.73 Å and none of Mn2–Mn2 at 10.24 Å, −56; all of Mn2–Mn2 at 3.41 Å, half of Mn1–Mn2 at 4.73 Å and all of Mn2–Mn2 at 10.24 Å, −51; parallel, 0. With each relaxed and with the full k-points, this state lies 74 meV per Mn below parallel spins. The list leaves out further states, from −21 up.", "Band gap (RPBE): 1.10 eV, indirect. The least direct gap is 1.28 eV. That is in the zone of the magnetic cell, which is twice as large as the crystal's primitive cell and folds its bands."]}, "run_times": {"this_calculation": ["The learned potential PET-OMat, first guess at the structure, which DFT may not use (21 atoms): 16 s on 4 vCPUs (AMD EPYC).", "Our DFT code, RPBE single point, 6 runs (21 atoms, spin-polarised): from 23 s to 41 s (both of those: 40 k-points, light settings) on 4 vCPUs (AMD EPYC), summing to 3.1 min.", "Our DFT code, RPBE single point, 21 runs (spin-polarised): from 15 s (21 atoms, 81 k-points, light settings) to 86 s (42 atoms, 48 k-points) on 16 vCPUs, summing to 13 min.", "Our DFT code, RPBE relaxation, 2 runs (spin-polarised): 2.1 min (21 atoms, 48 k-points, 9 steps) and 3.0 min (42 atoms, 12 k-points, 15 steps) on 16 vCPUs.", "Our DFT code, RPBE single point with band energies, 3 runs (42 atoms, 48 k-points, spin-polarised): from 1.8 min (bands at 44 k-points) to 2.7 min (bands at 45 k-points) on 16 vCPUs (AMD EPYC), summing to 7.1 min.", "Together these used 6.9 vCPU-hours."]}}